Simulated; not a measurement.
{"formula": "La3LuSe6", "space_group": "Pnnm", "property": "relaxed structure and ground state", "method": {"name": "r²SCAN+D4", "program": "dft", "in_general": "The crystal is relaxed with density functional theory in a plane-wave PAW code, using r²SCAN+D4, with spin. That is r²SCAN, a meta-GGA functional, with the D4 correction for dispersion forces. DFT starts from a learned potential's guess (PET-MAD or PET-OMat) where that lies near the starting structure, and from the starting structure too where the guess goes far. A few collinear magnetic orders are tried wherever a moment survives, and the relaxation keeps the starting symmetry unless such an order lowers it. All this is at 0 K, for perfectly ordered crystals, without zero-point energy, spin–orbit coupling or a Hubbard U. D4 adds an attraction between pairs of atoms, whose strength goes by their elements, their numbers of neighbours and their estimated charges, and a term for triples. For many elements the pairs' strength can change abruptly with the number of neighbours, which put steps of up to 40 meV per atom in the energies of their measured crystals as we scaled the cells. Such steps turned up with Be, Na, Mg, K, Ca, Cr, Mn, Fe, Co, Ni, Rb, Sr, Tc, Ru, Pd, In, Sn, Cs, Ba, Eu, Re, Os, Tl and Pb, though seldom with some of them. Smaller ones, of up to about 7 meV per atom, also turned up with some of the other elements, most often Mo and W."}, "values": {"volume_Å3_per_atom": 27.15, "density_g_per_cm3": 6.52, "formation_energy_eV_per_atom": -2.313, "band_gap_eV": 0.74, "least_direct_gap_eV": 0.74, "magnetic_order": "none"}, "structure": {"cell": {"a": 14.71, "b": 17.695, "c": 4.172}, "sites": [["La", "4g", 0.2484, 0.1008, 0], ["La", "4g", 0.3185, 0.8495, 0], ["La", "4g", 0.4519, 0.2814, 0], ["Lu", "2a", 0, 0, 0], ["Lu", "2c", 0, 0.5, 0], ["Se", "4g", 0.1045, 0.2462, 0], ["Se", "4g", 0.1239, 0.8893, 0], ["Se", "4g", 0.1863, 0.7099, 0], ["Se", "4g", 0.187, 0.4774, 0], ["Se", "4g", 0.409, 0.5774, 0], ["Se", "4g", 0.4774, 0.1045, 0]], "relaxed_in": "r²SCAN+D4", "starting_structure": "a measured one from the Crystallography Open Database", "before_relaxation": {"space_group": "Pnnm", "cell": {"a": 14.62, "b": 17.574, "c": 4.154}, "sites": [["La", "4g", 0.2483, 0.0998, 0], ["La", "4g", 0.3191, 0.8488, 0], ["La", "4g", 0.4509, 0.2814, 0], ["Lu", "2a", 0, 0, 0], ["Lu", "2c", 0, 0.5, 0], ["Se", "4g", 0.105, 0.2457, 0], ["Se", "4g", 0.1255, 0.8902, 0], ["Se", "4g", 0.1866, 0.7102, 0], ["Se", "4g", 0.1875, 0.4764, 0], ["Se", "4g", 0.4091, 0.5785, 0], ["Se", "4g", 0.4767, 0.1051, 0]]}}, "measured": ["Measured at 193 K: a = 14.620 Å, b = 17.574 Å and c = 4.154 Å (Jin et al., Inorganic Chemistry, 2007; COD 4338937). The relaxed volume is 1.8% larger. In the measured cell, the relaxed fractional coordinates put every atom within 0.03 Å of its measured place."], "notes_on_the_results": {"notes": ["Relaxed La₃LuSe₆: space group Pnnm, 40 atoms in the primitive cell, 27.15 Å³ per atom, 6.52 g/cm³", "Neighbours: La1 has 8 Se at 3.00 to 3.37 Å [1 more Se at 4.17 Å]. La2 has 7 Se at 2.95 to 3.14 Å. La3 has 8 Se at 3.04 to 3.23 Å. Lu1 and Lu2 have 6 Se at 2.68 to 2.83 Å [LuSe₆ octahedron, angles 84 to 96°]. Se1 and Se3 have 5 La at 3.00 to 3.33 Å. Se2 has 1 Lu at 2.68 Å and 3 La (1 at 2.95 and 2 at 3.04 Å). Se4 has 1 Lu at 2.78 Å and 4 La (2 at 3.08 and 2 at 3.17 Å). Se5 and Se6 have 2 Lu at 2.81 to 2.83 Å and 3 La at 3.11 to 3.37 Å.", "Formation energy: −2.313 eV per atom, from double hcp La (space group P6_3/mmc), hcp Lu (space group P6_3/mmc, ferromagnetic in r²SCAN+D4, unlike the real metal; the moments lower it by about 25 meV per atom) and trigonal Se (space group P3_121).", "Magnetism: no moments survive from a start with parallel spins.", "Band gap (r²SCAN+D4): 0.74 eV, direct, at Γ."]}, "run_times": {"this_calculation": ["The learned potential PET-MAD, first guess at the structure, which DFT may not use (40 atoms): 10 s on 4 vCPUs (AMD EPYC).", "r²SCAN+D4 single point, 3 runs (40 atoms): from 20 s (8 k-points, spin-polarised) to 74 s (48 k-points) on 16 vCPUs, summing to 2.0 min.", "r²SCAN+D4 relaxation (40 atoms, 16 k-points, 6 steps): 41 s on 16 vCPUs (AMD EPYC).", "r²SCAN+D4 single point with band energies, 2 runs (40 atoms, 24 k-points): 20 s (bands at 5 k-points) and 74 s (bands at 68 k-points) on 16 vCPUs (AMD EPYC).", "Together these used 69 vCPU-minutes."]}}